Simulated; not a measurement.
{"formula": "CaRhPdIn", "space_group": "F-43m", "property": "orbital make-up of the electronic states", "method": {"name": "r²SCAN, with Löwdin's projections of the states", "program": "our DFT code", "known_error": "In our tests on 61 crystals, our DFT code and VASP agreed within 0.05 eV on a centre and 1 point on a share nine times in ten, but another choice of orbitals often changes a share by 10 to 60% of itself, and typically moves a centre by 0.1 eV, or by 0.3 for an early metal's d and 0.7 for a metal's p."}, "notes": ["Our DFT code projects the states on free atoms' orbitals, made orthogonal by Löwdin's method, and our own script averages over energy, so counts and shares are approximate.", "A shell's centre is the mean energy of the middle 80% of its filled states, over all its element's atoms, and its marks are the means around their 10% and 90% points. Its count includes its share of the bonds, so a formally empty shell has one too.", "Energies are from the Fermi level, and states are counted down to −12 eV, or −17 for In 5s and In 5p. A shell may have gaps between its marks, so its centre is a mean and needn't be a level. Weight in a distant band can pull a mark far out, and the centre too.", "Densities of states are of both spins, and are converged to about 5%, except beside narrow peaks and in dips. Those at the Fermi level are averaged over about 0.1 eV, so beside a steep edge they take in its tail.", "The rest of the states lies in shells that aren't named, such as most elements' outer s, or in no orbital, as between the atoms. Most metals' empty p shells aren't projected on, so their neighbours' counts and shares take in part of that weight.", "The empty d shell of Ca is projected on for the shares, and not for the counts.", "The d shell of Ca is wide enough to take in part of the neighbours' states, so its weight at the Fermi level can be too high.", "These states are calculated without spin–orbit coupling, which would split In 5p."], "structure": {"cell": {"a": 6.632}, "sites": [["Ca", "4a", 0, 0, 0], ["Rh", "4c", 0.25, 0.25, 0.25], ["Pd", "4d", 0.75, 0.75, 0.75], ["In", "4b", 0.5, 0.5, 0.5]], "relaxed_in": "r²SCAN", "starting_structure": "a calculated one from the Alexandria database"}, "values": {"filled_shells": {"Rh 4d": {"electrons_per_atom": 8.7, "centre_eV": -2.01, "lower_mark_eV": -3.5, "upper_mark_eV": -1.2}, "Pd 4d": {"electrons_per_atom": 9.5, "centre_eV": -3.22, "lower_mark_eV": -4.1, "upper_mark_eV": -2.0}, "In 5s": {"electrons_per_atom": 1.3, "centre_eV": -6.08, "lower_mark_eV": -7.3, "upper_mark_eV": -1.6}, "In 5p": {"electrons_per_atom": 2.2, "centre_eV": -2.97, "lower_mark_eV": -4.4, "upper_mark_eV": -0.6}}, "states_at_the_fermi_level_per_eV_per_atom": 0.55, "mean_states_per_eV_per_atom_in_ranges_from_the_fermi_level": {"−1.5 to 0 eV": 0.48, "−0.3 to 0 eV": 0.35, "0 to 0.3 eV": 0.59, "0 to 1.5 eV": 0.47}, "shares_at_the_fermi_level_percent": {"Rh 4d": 31, "In 5p": 27, "Pd 4d": 15, "Ca 3d": 10, "In 5s": 2, "the rest": 15}, "states_at_the_fermi_level_per_eV_per_atom_of_its_element": {"Ca 3d": 0.22, "Rh 4d": 0.67, "Pd 4d": 0.33, "In 5s": 0.044, "In 5p": 0.59}}, "ground_state": {"method": "r²SCAN", "program": "our DFT code", "energy_above_hull_meV_per_atom": 70, "magnetic_order": "none"}, "notes_on_the_results": {"notes": ["Within 1.5 eV of the Fermi level the density of states, per eV and atom and averaged over about 0.1 eV, is highest (1.14) at the lower end of that range. Within 1.5 eV of the Fermi level it is lowest (0.21) at −0.35 eV."]}, "run_times": {"this_property": ["Our DFT code, r²SCAN single point with density of states, 2 runs (4 atoms, 9×9×9 k-mesh, 17×17×17 k-mesh for the density of states): 17 s each on 4 vCPUs (AMD EPYC).", "Of these, the runs added for the analysis of the shells (methods run: r²SCAN) used 68 vCPU-seconds.", "Of these, the runs added for the analysis of the Fermi level (methods run: r²SCAN) used 68 vCPU-seconds.", "A calculation may also rest on runs that weren't added for it."]}}